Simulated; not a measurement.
{"formula": "CaReBr6", "space_group": "R-3", "property": "relaxed structure and formation energy", "method": {"name": "r²SCAN+rVV10", "program": "our DFT code"}, "notes": ["A learned potential took the relaxation's first steps, and DFT finished it. No distortion of lower symmetry was looked for, except any that an order of spins or orbitals brings, so the crystal may be unstable against one.", "The values with spin–orbit coupling rest on a further run, with no atom moved and the spins started along c. All the others leave it out. In our tests on six compounds, our DFT code and VASP differed by 0.01 eV per atom on average in the coupling's effect on the formation energy.", "The hull is built from a list of measured and predicted phases of these elements, in the same method. Most of those were relaxed by a learned potential and then loosely by DFT, which in a few left the potential's cell as it was.", "In our tests the cohesive energies of 22 transition metals missed by 0.4 eV per atom on average, and a compound carries its elements' errors in proportion.", "The formation energy is relative to fcc Ca, hcp Re and solid Br₂.", "Our list of phases has no other structure of this formula, so none was compared.", "Its gap is called direct or indirect in the zone of the magnetic cell, which is twice as large as the crystal's primitive cell and folds its bands.", "Without a U, the gap in r²SCAN+rVV10 of a compound with moments on an open d shell can be several times too narrow.", "With spin–orbit coupling a gap in r²SCAN+rVV10 is usually too narrow, so it needn't be nearer the real one than the gap without.", "The magnetic orders were compared without spin–orbit coupling, which is strong on Re, and can change which is lowest.", "r²SCAN+rVV10 can choose the wrong magnetic order, or give one to a crystal that really has none."], "values": {"formation_energy_eV_per_atom": -1.069, "energy_above_hull_meV_per_atom": 38, "cohesive_energy_eV_per_atom": 3.46, "band_gap_eV": 1.56, "gap_is_direct": false, "least_direct_gap_eV": 1.61, "density_g_per_cm3": 5.04, "volume_Å3_per_atom": 29.04, "magnetic_order": "antiferromagnetic", "kind_of_order_is_decided_in_this_method": true, "net_moment_μB_per_formula_unit": 0.0, "formation_energy_with_spin_orbit_eV_per_atom": -1.059, "band_gap_with_spin_orbit_eV": 1.35, "dimensions_of_bonding": 3, "is_polar": false, "nearest_neighbours_Å": {"Re–Br": 2.52, "Ca–Br": 2.9}, "neighbours": {"Ca": "6 Br at 2.90 Å [CaBr₆ octahedron]", "Re": "6 Br at 2.52 Å [ReBr₆ octahedron]", "Br": "1 Re at 2.52 Å and 1 Ca at 2.90 Å"}, "lowest_mixture_of_other_formulas": [{"formula": "ReBr4", "space_group": "P2/c", "share_of_atoms": 0.625, "formation_energy_eV_per_atom": -0.393, "structure_is_by_analogy": true}, {"formula": "CaBr2", "space_group": "R-3m", "share_of_atoms": 0.375, "formation_energy_eV_per_atom": -2.298, "structure_is_from": "Alexandria"}], "energy_above_that_mixture_meV_per_atom": 38}, "structure": {"cell": {"a": 6.622, "c": 18.353}, "sites": [["Ca", "3a", 0, 0, 0], ["Re", "3b", 0, 0, 0.5], ["Br", "18f", 0.0254, 0.3241, 0.4218]], "relaxed_in": "r²SCAN+rVV10", "before_relaxation": {"source": "a calculated one from the Alexandria database", "space_group": "R-3", "cell": {"a": 6.789, "c": 18.831}, "sites": [["Ca", "3a", 0, 0, 0], ["Re", "3b", 0, 0, 0.5], ["Br", "18f", 0.0152, 0.3147, 0.4233]]}}, "notes_on_the_results": {"notes": ["Through its 6 Br, Ca shares corners with 6 Re. Through its 6 Br, Re shares corners with 6 Ca.", "The CaBr₂ in the mixture lies 7 meV per atom below a measured form, which is in space group Pnnm (COD 4031227)."], "on_the_method": {"known_error": "On compounds with a large volume per atom in our tests, it missed measured formation enthalpies by 0.06 eV per atom and volumes by 1.7% on average. Its competing phases and elements may have used any of our builds. Put on one zero, their energies agreed within 0.13 meV per atom in nine of ten, but about one magnetic run in fifty ended in another state."}}, "run_times": {"relaxation_and_ground_state": ["The learned potential PET-MAD, first guess at the structure, which DFT may not use (8 atoms): 14 s on 4 vCPUs (AMD EPYC).", "Our DFT code, r²SCAN+rVV10 single point, 5 runs: from 7 s (8 atoms, 50 k-points, spin-polarised) to 13 s (16 atoms, 25 k-points, spin-polarised, light settings) on 4 vCPUs (Intel Xeon), summing to 50 s.", "Our DFT code, r²SCAN+rVV10 single point, 5 runs (spin-polarised): from 5 s (8 atoms, 200 k-points) to 21 s (16 atoms, 100 k-points) on 16 vCPUs (Intel Xeon), summing to 67 s.", "Our DFT code, r²SCAN+rVV10 relaxation (8 atoms, 50 k-points, spin-polarised, 4 steps): 5 s on 16 vCPUs (AMD EPYC).", "Our DFT code, r²SCAN+rVV10 single point with band energies, 4 runs (16 atoms, spin-polarised): from 13 s (18 k-points, bands at 10 k-points) to 61 s (100 k-points, bands at 94 k-points) on 16 vCPUs (Intel Xeon), summing to 2.5 min.", "Our DFT code, r²SCAN+rVV10+SOC single point with band energies, 2 runs (16 atoms, 18 k-points): 34 s (bands at 10 k-points) and 38 s (with a search for the band edges over many further k-points) on 16 vCPUs (Intel Xeon).", "Together these used 82 vCPU-minutes."]}}